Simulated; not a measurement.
{"formula": "SrAgCrF6", "space_group": "P2_1/c", "property": "refractive index and optical absorption", "method": {"name": "r²SCAN+U by independent particles, moved to HSE06's gap, without excitons, local fields, phonons or spin–orbit coupling", "program": "dft", "known_error": "We have no test on magnets, and in our tests on 54 other crystals with direct gaps over 1.2 eV, it missed the refractive index measured below the gap by 3% on average."}, "notes": ["In a magnet one shift for all transitions is crude, and those within an ion's own shell, which colour many such crystals, are missing.", "The onsets share the error of HSE06's gap. In our tests on 44 magnetic insulators of 3d metals, HSE06 missed the measured gap, mostly an edge of absorption, by 0.7 eV on average, and was usually too wide.", "The remaining notes are on the crystal's structure and ground state.", "In our tests on five chlorides and bromides, the gap in r²SCAN with a U was up to 1.5 eV too narrow. We have tested no fluoride, whose gap may be several eV too narrow.", "r²SCAN+U can choose the wrong magnetic order, or give one to a crystal that really has none."], "caution": "The crystal's structure or ground state is in some doubt; see the notes after the results.", "values": {"refractive_index_at_long_wavelengths": 1.56, "electronic_permittivity": 2.44, "refractive_index_at_589_nm": 1.58, "refractive_index_at_589_nm_by_polarisation": {"at 26° from c": 1.57, "along b": 1.58, "at 29° from a": 1.58}, "birefringence_at_long_wavelengths": 0.011, "birefringence_at_589_nm": 0.011, "abbe_number": 64, "onset_of_direct_absorption_at_1_per_μm_eV": 5.38, "onset_above_band_gap_eV": 0.31, "onset_of_direct_absorption_at_10_per_μm_eV": 6.52, "direct_absorption_at_589_nm_per_μm": 0, "efficiency_of_an_ideal_solar_cell_0.5_μm_thick_by_direct_absorption_percent": 0.0}, "structure": {"cell": {"a": 5.581, "b": 9.489, "c": 9.552, "beta": 93.13}, "sites": [["Ag", "4e", 0.2242, 0.0467, 0.3847], ["Sr", "4e", 0.2556, 0.6733, 0.51], ["Cr", "4e", 0.2738, 0.0807, 0.7407], ["F", "4e", 0.0369, 0.185, 0.6337], ["F", "4e", 0.03, 0.0134, 0.8585], ["F", "4e", 0.2211, 0.583, 0.1217], ["F", "4e", 0.3382, 0.2255, 0.8739], ["F", "4e", 0.4769, 0.6513, 0.8685], ["F", "4e", 0.4941, 0.0248, 0.1464]], "relaxed_in": "r²SCAN+U (U = 1 eV on Cr)", "starting_structure": "a guess, made by putting other elements into another crystal's structure, and relaxing or resizing it with learned potentials"}, "ground_state": {"method": "r²SCAN+U", "program": "dft", "energy_above_hull_meV_per_atom": 0, "magnetic_order": "ferromagnetic", "kind_of_order_is_decided_in_this_method": false}, "notes_on_the_results": {"notes": ["Every transition is moved up by 1.56 eV, which makes the least direct gap 5.15 eV, as in HSE06. The band gap in HSE06 is 5.07 eV, and without phonons nothing is absorbed between the two.", "The transition across r²SCAN+U's least direct gap, at Γ, is weak: its Kane energy 2|p|²/m is 0.05 eV, as a mean over polarisations. The first transition at that point whose mean Kane energy is 1 eV or more lies 2.87 eV higher.", "Some polarisation reaches 1 per μm at 5.36 eV, and at 5.45 eV all of them do, a spread of 0.09 eV. The first polarisation lies along b and the last nearly perpendicular to the bc plane, 90° apart.", "Up to 12 eV, the mean ε₂, smoothed by 0.1 eV, has peaks of 0.34 at 6.5 eV, 3.8 at 10.1 eV and 1.8 at 11.3 eV.", "The remaining notes are on the crystal's structure and ground state.", "The magnetic order is undecided, since the lowest states are too close to rank with confidence.", "The gap depends on the order: in r²SCAN+U and on the same k-points, another state, with opposed spins and no net moment, has a gap that is 0.13 eV wider."]}, "run_times": {"this_property": ["HSE06 single point with band energies (36 atoms, 12 k-points, bands at 6 k-points, spin-polarised): 2.1 min on 16 vCPUs (Intel Xeon).", "r²SCAN+U single point with independent-particle optics (36 atoms, 84 k-points, 324 bands, k·p interpolation between the k-points, spin-polarised): 6.4 min on 16 vCPUs (Intel Xeon).", "r²SCAN+U single point with independent-particle optics (36 atoms, 84 k-points, 1 k-point for the optics, 102 empty bands, spin-polarised): 2.9 min on 16 vCPUs (Intel Xeon).", "Together these used 3.0 vCPU-hours."]}}